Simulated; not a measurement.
{"formula": "C2H3N", "space_group": "P2_1/c", "property": "relaxed structure and formation energy", "method": {"name": "r²SCAN+rVV10", "program": "dft", "known_error": "On molecular and organic crystals with hydrogen in our tests, none with a Hubbard U, it put 14 formation energies 0.1 eV per atom below their measured enthalpies, and made volumes 5% too small, on average. Its competing phases and elements may have used any of our builds. Put on one zero, their energies agreed within 0.13 meV per atom in nine of ten, but about one magnetic run in fifty ended in another state."}, "notes": ["The hull is built from a list of measured and predicted phases of these elements, in the same method. Most of those were relaxed by a learned potential and then loosely by DFT, which in a few left the potential's cell as it was.", "The formation energy leaves out zero-point energy, which matters with so much hydrogen.", "The cohesive energy is relative to free atoms, and not to free molecules.", "An organic compound can lie far above the hull and still keep, since its bonds change only over high barriers.", "A label such as C1 counts that element's sites, in the structure's order.", "The formation energy is relative to graphite, H₂ molecules and N₂ molecules.", "In a crystal of molecules, the gap in r²SCAN+rVV10 was typically 35 to 45% narrower than by G₀W₀ in our tests."], "caution": "Some of these results are doubtful; see the notes after them.", "values": {"formation_energy_eV_per_atom": -0.011, "energy_above_hull_meV_per_atom": 232, "cohesive_energy_eV_per_atom": 4.55, "band_gap_eV": 7.04, "gap_is_direct": false, "least_direct_gap_eV": 7.13, "density_g_per_cm3": 1.19, "volume_Å3_per_atom": 9.59, "magnetic_order": "none", "dimensions_of_bonding": 0, "is_polar": false, "nearest_neighbours_Å": {"C–H": 1.09, "C–N": 1.16}, "neighbours": {"C1": "3 H at 1.09 Å and 1 C at 1.44 Å", "C2": "1 N at 1.16 Å and 1 C at 1.44 Å (N–C–C 179°)", "H1": "1 C at 1.09 Å", "H2": "1 C at 1.09 Å", "H3": "1 C at 1.09 Å", "N": "1 C at 1.16 Å"}, "lowest_mixture_of_other_formulas": [{"formula": "NH3", "space_group": "P2_13", "share_of_atoms": 0.667, "formation_energy_eV_per_atom": -0.365, "structure_is_from": "the Materials Project"}, {"formula": "C", "share_of_atoms": 0.333}], "energy_above_that_mixture_meV_per_atom": 232}, "measured": ["Measured at 201 K: a = 4.102 Å, b = 8.244 Å, c = 7.970 Å and β = 100.10° (Enjalbert and Galy, Acta Crystallographica B, 2002; COD 2103498). The relaxed volume is 13.3% smaller. In the measured cell, the relaxed fractional coordinates put every atom but H within 0.09 Å of its measured place, and every H within 0.23 Å. A measured place of H is often rough, above all where it was found with X-rays, which hardly see H and put it too near the atom that it is bonded to.", "Measured: volume 9.72 Å³/atom (293 K, diffraction).", "Measured: volume 11.06 Å³/atom (201 K, diffraction)."], "structure": {"cell": {"a": 3.84, "b": 7.934, "c": 7.625, "beta": 97.95}, "sites": [["C", "4e", 0.081, 0.0346, 0.2485], ["C", "4e", 0.29, 0.1464, 0.3695], ["H", "4e", 0.061, 0.053, 0.6768], ["H", "4e", 0.1067, 0.6074, 0.3421], ["H", "4e", 0.2511, 0.5375, 0.6727], ["N", "4e", 0.4571, 0.2354, 0.4675]], "relaxed_in": "r²SCAN+rVV10", "before_relaxation": {"source": "a measured one from the Crystallography Open Database", "space_group": "P2_1/c", "cell": {"a": 4.102, "b": 8.244, "c": 7.97, "beta": 100.1}, "sites": [["C", "4e", 0.0949, 0.0421, 0.2478], ["C", "4e", 0.2946, 0.1502, 0.3672], ["H", "4e", 0.05, 0.038, 0.699], ["H", "4e", 0.108, 0.598, 0.334], ["H", "4e", 0.233, 0.518, 0.686], ["N", "4e", 0.4547, 0.2343, 0.4613]]}}, "notes_on_the_results": {"notes": ["DFT reaches this structure both by itself and after a learned potential has taken the relaxation's first steps. No distortion of lower symmetry was looked for, except any that an order of spins or orbitals brings, so the crystal may be unstable against one.", "Its volume ends 13% smaller and its cell's a ends 6% shorter than in the measured structure from which it began. The calculation leaves out thermal and zero-point expansion.", "The strongest bonds, judged by their lengths, form separate C₂H₃N groups, and the shortest contact between those is H–N at 2.41 Å. Between atoms other than H it is C–N at 3.30 Å.", "Another structure of this formula, in space group P2_12_12_1, made of separate C₄H₆N₂ molecules, lies 90 meV per atom below the crystal. That structure has a formation energy of −0.101 eV per atom and 9.5 Å³ per atom, and is listed with 48 atoms in its primitive cell. On its own mesh of k-points, that structure's gap is 4.6 eV in r²SCAN+rVV10.", "No moments survive from a start with parallel spins.", "The band gap is indirect, from a point near k = (0.27, 0, −0.4) to Γ. The least direct gap lies at Γ. Here k is in the reciprocal axes of the conventional cell."]}, "run_times": {"relaxation_and_ground_state": ["The learned potential PET-MAD, first guess at the structure, which DFT may not use (24 atoms): 16 s on 4 vCPUs (AMD EPYC).", "r²SCAN+rVV10 single point, 2 runs (24 atoms, 45 k-points, spin-polarised): 4 to 11 s each on 16 vCPUs.", "r²SCAN+rVV10 relaxation, 3 runs (24 atoms): from 6 s (24 k-points, 8 steps) to 8 s (180 k-points, 2 steps) on 16 vCPUs (AMD EPYC), summing to 22 s.", "r²SCAN+rVV10 relaxation (24 atoms, 36 k-points, 6 steps): 9 s on 4 vCPUs (AMD EPYC 9R45).", "r²SCAN+rVV10 single point with band energies, 2 runs (24 atoms, 40 k-points): 4 s (bands at 30 k-points) and 5 s (bands at 101 k-points) on 16 vCPUs (AMD EPYC).", "Together these used 14 vCPU-minutes."]}}